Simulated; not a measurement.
{"formula": "RuO2", "space_group": "P4_2/mnm", "property": "surface energy and work function", "of": {"face": "(1 1 0)", "termination": "O, with Ru2O2 at 1.24 Å beneath it as cut"}, "method": {"name": "r²SCAN on a slab", "program": "dft", "known_error": "In our r²SCAN tests on four faces of Fe and Ni, work functions were 0.25 to 1.0 eV too low, and Fe's mean surface energy matched measurement; other magnets' are untested."}, "notes": ["The slab was started in the crystal's magnetic order, and no other was tried at the face.", "The surface stress is rough: in our test on one face of a metal, it went from 0.8 to 1.9 N/m with the mesh and the thickness.", "The moments are sizes, for each element's outermost atoms, however deep those lie. Each is within a sphere whose radius is about 0.4 of its atom's shortest bond, so a change in that bond at the face changes the value by that alone.", "The cut breaks 10.1 Ru–O (1.94 Å) bonds per nm², for the two new faces together.", "The slab is bare and stoichiometric. A learned potential (PET-OMat) chose its cut and starting positions, from which r²SCAN relaxed it. A reconstruction may have been missed, and no other thickness was tried.", "The remaining notes are on the crystal's structure and ground state.", "Without a U, r²SCAN can turn an insulating oxide or halide with moments into a metal.", "r²SCAN can give a metal moments that are too large, or that the real one lacks, and can choose the wrong order."], "caution": "The crystal's structure or ground state is in some doubt; see the notes after the results.", "structure": {"cell": {"a": 4.497, "c": 3.11}, "sites": [["Ru", "2a", 0, 0, 0], ["O", "4f", 0.3045, 0.3045, 0]], "relaxed_in": "r²SCAN", "starting_structure": "a measured one from the Crystallography Open Database", "slab": {"atoms": 24, "thickness_A": 12.7, "surface_cell": {"a": 3.11, "b": 6.36, "gamma": 90.0}}}, "values": {"surface_energy_J_per_m2": 1.25, "work_function_eV": 5.69, "tensile_surface_stress_averaged_over_directions_N_per_m": 1.2, "outer_atoms_move_out_from_slab_middle_A": {"O": 0.0}, "moment_within_spheres_of_topmost_atoms_μB": {"Ru": {"least": 0.69, "greatest": 1.02}}, "their_moment_within_spheres_in_the_crystal_μB": {"Ru": 0.75}}, "measured": ["Measured on RuO2 (P42/mnm): work function 4.9 eV.", "Measured on RuO2 (P42/mnm): work function 5 eV (approximate, electrode)."], "ground_state": {"method": "r²SCAN", "program": "dft", "energy_above_hull_meV_per_atom": 0, "magnetic_order": "antiferromagnetic"}, "notes_on_the_results": {"notes": ["The remaining notes are on the crystal's structure and ground state.", "The ground state leaves out spin–orbit coupling, which is strong on Ru, and can change or remove the moments, and with them the order and any gap."]}, "run_times": {"this_property": ["The learned potential PET-OMat, first guess at the structure, which DFT may not use (6 atoms): 14 s on 4 vCPUs (AMD EPYC).", "The learned potential PET-OMat, screening and relaxations of candidate slabs, 3 runs (at most 96 atoms): from 23 s (1 face) to 3.9 min (13 faces) on 16 vCPUs, summing to 4.8 min.", "r²SCAN relaxation in a fixed cell, 4 runs (spin-polarised, cell with vacuum): from 1.7 min (24 atoms, 72 k-points, 4 steps) to 8.5 min (30 atoms, 63 k-points, 5 steps) on 16 vCPUs, summing to 16 min.", "r²SCAN single point, 6 runs (spin-polarised): from 36 s (6 atoms, 3,402 k-points) to 3.1 min (30 atoms, 130 k-points, cell with vacuum) on 16 vCPUs (AMD EPYC), summing to 9.9 min.", "Together these used 8.2 vCPU-hours.", "These runs were for 3 cuts of its faces together."]}}